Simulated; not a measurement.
{"formula": "C10H11BrO3", "space_group": "Cc", "property": "Bader charges", "method": {"name": "r²SCAN+rVV10, with Bader's analysis of the density", "program": "our DFT code", "known_error": "In our tests on over 100 crystals, our DFT code's and VASP's mean charges of an element differed by 0.01 e in the median, and by about 0.3 e at most, in perchlorates, where our DFT code's match a calculation with all the electrons."}, "notes": ["Sites are numbered by element in the order of the structure's list, and are given only where an element's atoms differ by 0.05 e or more.", "A Bader charge is not an oxidation state: in a salt it's usually smaller, and in an alloy it also counts how the atoms share the space.", "Our own script averages the atoms' charges, and gives any maximum of the density on a bond between two like atoms of a non-metal or metalloid to those atoms.", "The remaining notes are on the crystal's structure and ground state.", "In a crystal of molecules, the gap in r²SCAN+rVV10 was typically 35 to 45% narrower than by G₀W₀ in our tests."], "values": {"mean_charges_e": {"C": 0.29, "H": 0.07, "O": -1.14, "Br": -0.15}, "charges_of_unlike_sites_e": {"C1": -0.03, "C2": 0.44, "C3": 0.53, "C4": -0.04, "C5": -0.03, "C6": 0.54, "C7": 0.49, "C8": 0.46, "C9": -0.02, "C10": 0.53}, "mean_basin_volumes_Å3": {"C": 8.8, "H": 6.3, "O": 13.2, "Br": 36.1}}, "structure": {"cell": {"a": 4.989, "b": 24.707, "c": 7.859, "beta": 105.74}, "sites": [["C", "4a", 0, 0.0836, 0], ["C", "4a", 0.0548, 0.2468, 0.5728], ["C", "4a", 0.0327, 0.1276, 0.1146], ["C", "4a", 0.135, 0.084, 0.8661], ["C", "4a", 0.1555, 0.3982, 0.9397], ["C", "4a", 0.1995, 0.1716, 0.095], ["C", "4a", 0.2532, 0.4129, 0.7802], ["C", "4a", 0.2976, 0.263, 0.1334], ["C", "4a", 0.3032, 0.1268, 0.8467], ["C", "4a", 0.3372, 0.1707, 0.9623], ["H", "4a", 0.0014, 0.3659, 0.9123], ["H", "4a", 0.112, 0.2107, 0.5109], ["H", "4a", 0.0768, 0.4201, 0.6649], ["H", "4a", 0.11, 0.0498, 0.7767], ["H", "4a", 0.1226, 0.2751, 0.0219], ["H", "4a", 0.2284, 0.2595, 0.683], ["H", "4a", 0.3281, 0.3885, 0.0539], ["H", "4a", 0.3331, 0.2936, 0.2368], ["H", "4a", 0.3847, 0.4491, 0.8066], ["H", "4a", 0.4143, 0.1267, 0.7459], ["H", "4a", 0.3679, 0.4501, 0.5117], ["O", "4a", 0.2223, 0.2143, 0.2087], ["O", "4a", 0.4128, 0.3677, 0.7502], ["O", "4a", 0.5037, 0.212, 0.9388], ["Br", "4a", 0.4719, 0.0385, 0.5062]], "relaxed_in": "r²SCAN+rVV10", "starting_structure": "a measured one from the Crystallography Open Database"}, "ground_state": {"method": "r²SCAN+rVV10", "program": "our DFT code", "energy_above_hull_meV_per_atom": 249, "magnetic_order": "none"}, "notes_on_the_results": {"notes": ["The remaining notes are on the crystal's structure and ground state.", "Its volume ends 7% smaller than in the measured structure from which it began. The calculation leaves out thermal and zero-point expansion."]}, "run_times": {"this_property": ["Our DFT code, r²SCAN+rVV10 single point with Bader charges (50 atoms, 135 k-points): 43 s on 16 vCPUs (AMD EPYC)."]}}